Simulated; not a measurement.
{"formula": "Nb6AuAl", "space_group": "Pm-3", "property": "electric field gradients and quadrupole couplings", "method": {"name": "r²SCAN", "program": "dft", "known_error": "In our tests on 74 crystals, none a known magnet or with a U, 83 quadrupole couplings lay typically 10% from the measured ones, but small ones can be far off, and in four salts with nearly degenerate d orbitals Fe's Mössbauer splittings were mostly 1.6 to 3 times too large."}, "notes": ["The gradients are for atoms at rest. Vzz is the tensor's principal value of largest size. A coupling is the size of eQVzz/h, for the isotope's tabulated quadrupole moment Q (Stone, IAEA, INDC(NDS)-0833, 2021).", "Spin–orbit coupling is left out, which can move the gradients at and beside Au. In our tests it moved some heavy elements' by next to nothing, and Bi's in Bi₂Se₃ by over half.", "The gradients are those of the magnetic state, whose order, uneven filling of the orbitals or slight distortion can give a site a gradient or an asymmetry that the structure's symmetry forbids. Where it makes a site's atoms differ, the largest is given. An NQR line leaves out the hyperfine field of that order, which would split it."], "caution": "The crystal's structure or ground state is in some doubt; see the notes after the results.", "values": {"sites": {"Nb": {"Vzz_1e21_V_per_m2": 8.98, "asymmetry": 0.03, "Vzz_axis": "along ⟨100⟩ (towards a neighbouring Nb)", "isotope": "93Nb", "quadrupole_coupling_size_MHz": 69.5, "highest_NQR_line_MHz": 11.6}, "Au": {"Vzz_1e21_V_per_m2": 0.0}, "Al": {"Vzz_1e21_V_per_m2": 0.0}}}, "structure": {"cell": {"a": 5.202}, "sites": [["Nb", "6f", 0.2512, 0, 0.5], ["Au", "1a", 0, 0, 0], ["Al", "1b", 0.5, 0.5, 0.5]], "relaxed_in": "r²SCAN", "starting_structure": "a guess, made by putting other elements into another crystal's structure, and relaxing or resizing it with learned potentials"}, "ground_state": {"method": "r²SCAN", "program": "dft", "energy_above_hull_meV_per_atom": 20, "magnetic_order": "ferromagnetic", "kind_of_order_is_decided_in_this_method": false}, "notes_on_the_results": {"notes": ["Among the atoms of Nb, Vzz lies along 3 different directions.", "By Löwdin's projections, Nb's d orbitals hold 4.38 electrons, and dxy + dx²−y² − (dxz + dyz)/2 − dz² is −0.23, with z along the axis of Vzz. These counts move charge from anions to cations, so they compare only between sites with like neighbours, and to about 0.03 electron. A positive imbalance makes Vzz more positive, but uneven p orbitals, which aren't counted, often outweigh it.", "The remaining notes are on the crystal's structure and ground state.", "The magnetic order is undecided, since the lowest states are too close to rank with confidence. DFT often gives a metal weak moments that the real one lacks, so this one's may not be real."]}, "run_times": {"this_property": ["r²SCAN single point with electric field gradients, 2 runs (8 atoms, spin-polarised): 18 s (1,372 k-points) and 23 s (2,662 k-points) on 16 vCPUs (AMD EPYC).", "r²SCAN single point (8 atoms, 686 k-points, spin-polarised): 47 s on 4 vCPUs (AMD EPYC).", "Together these used 14 vCPU-minutes."]}}